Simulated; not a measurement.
{"formula": "Ag2PdF6", "space_group": "P4_2/mnm", "property": "Seebeck coefficient against doping and temperature", "of": {"carriers": "electrons"}, "method": {"name": "Boltzmann equation at a constant relaxation time, on HSE06's bands with spin–orbit coupling, as our own script fitted them to its levels and r²SCAN's", "program": "The DFT code and BoltzTraP2 26.3.1", "known_error": "In our tests on 16 doped crystals with gaps under 1 eV in r²SCAN, it missed 66 measured coefficients by 20 μV/K in the median, and nine in ten by under 70."}, "notes": ["BoltzTraP2 interpolated the bands from 116 k-points that symmetry leaves distinct, and misses further points near the edges by about 4 meV.", "Each mass is that of one parabolic band with as many electrons and the same conductivity or Seebeck coefficient.", "While one sign of carrier conducts, the coefficient depends on how the relaxation time changes with energy, and not on its length. The second set of values has scattering in proportion to the density of states, which in doped crystals missed measurements by more, nearly always falling short, and sometimes had the wrong sign.", "The highest power factor is sought among the dopings of 10¹⁷ to 10²¹ per cm³ that give the coefficient the carriers' own sign, and leave the Fermi level within 0.5 eV of the gap.", "Doping only moves the Fermi level in the static crystal's bands, which is crude at 10²¹ per cm³. Phonon drag and polarons are left out, and whether the crystal can be so doped or so heated isn't calculated.", "The remaining notes are on the crystal's structure and ground state.", "r²SCAN puts Cu's and Ag's filled d levels too high, so such a compound's gap is typically 1 to 2 eV too narrow, and can close."], "caution": "Some of these results are doubtful; see the notes after them.", "structure": {"cell": {"a": 5.101, "c": 10.359}, "sites": [["Ag", "4e", 0, 0, 0.3374], ["Pd", "2a", 0, 0, 0], ["F", "4f", 0.2701, 0.2701, 0], ["F", "8j", 0.3173, 0.3173, 0.3606]], "relaxed_in": "r²SCAN", "starting_structure": "a calculated one from the Open Quantum Materials Database"}, "values": {"net_doping_per_cm3": [1e+18, 1e+19, 1e+20, 1e+21], "seebeck_coefficient_microvolt_per_K": {"300 K": [-649, -451, -252, -65], "600 K": [-706, -508, -309, -115], "900 K": [-747, -548, -350, -158]}, "seebeck_coefficient_with_scattering_by_density_of_states_microvolt_per_K": {"300 K": [-644, -446, -248, -59], "600 K": [-694, -495, -296, -91], "900 K": [-720, -522, -322, -120]}, "seebeck_coefficient_by_axis_microvolt_per_K": {"a": {"300 K": [-649, -451, -253, -65], "600 K": [-706, -508, -309, -115], "900 K": [-746, -548, -350, -157]}, "c": {"300 K": [-565, -367, -171, -81], "600 K": [-730, -532, -346, -251], "900 K": [-868, -671, -477, -304]}}, "conductivity_over_relaxation_time_1e18_per_ohm_m_s": {"300 K": [0.019, 0.19, 1.9, 18], "600 K": [0.018, 0.18, 1.8, 16], "900 K": [0.015, 0.15, 1.4, 13]}, "conductivity_over_relaxation_time_by_axis_1e18_per_ohm_m_s": {"a": {"300 K": [0.029, 0.28, 2.8, 27], "600 K": [0.026, 0.26, 2.6, 24], "900 K": [0.022, 0.22, 2.2, 19]}, "c": {"300 K": [9.3e-05, 0.00091, 0.0076, 0.036], "600 K": [5.9e-05, 0.00059, 0.0056, 0.055], "900 K": [7.1e-05, 0.00071, 0.0071, 0.08]}}, "fermi_level_above_the_conduction_band_bottom_eV": {"300 K": [-0.14, -0.08, -0.02, 0.1], "600 K": [-0.32, -0.2, -0.08, 0.08], "900 K": [-0.53, -0.35, -0.17, 0.04]}, "conductivity_mass_in_electron_masses": {"300 K": [1.5, 1.5, 1.5, 1.6], "600 K": [1.6, 1.6, 1.6, 1.8], "900 K": [1.9, 1.9, 2.0, 2.2]}, "seebeck_mass_in_electron_masses": {"300 K": [3.3, 3.3, 3.2, 2.2], "600 K": [2.6, 2.6, 2.5, 2.1], "900 K": [2.4, 2.4, 2.3, 2.2]}, "highest_power_factor_over_relaxation_time_1e10_W_per_m_K2_s": {"300 K": 14, "600 K": 25, "900 K": 32}, "doping_at_that_power_factor_per_cm3": {"300 K": 3e+20, "600 K": 5e+20, "900 K": 7e+20}, "seebeck_coefficient_at_that_power_factor_microvolt_per_K": {"300 K": -171, "600 K": -178, "900 K": -182}, "gap_of_these_bands_eV": 1.92}, "ground_state": {"method": "r²SCAN", "program": "dft", "energy_above_hull_meV_per_atom": 0, "magnetic_order": "none"}, "notes_on_the_results": {"notes": ["The bands are r²SCAN's, corrected by a fit to HSE06's own levels at 48 k-points. Near the edges the fit misses a point that is left out of it by about 11 meV, on average.", "The bands have a gap of 1.92 eV, against a gap of 0.99 eV in r²SCAN with spin–orbit coupling.", "Within 0.3 eV of their bottom, the conduction bands have minima at A (one valley, shared by 2 bands) and at A (one valley, shared by 2 bands, 0.28 eV higher). Near the valence band's top the fit misses one of HSE06's own levels by 35 meV. Valleys with a barrier of under 15 meV between them count as one.", "The values without an axis are for grains of all orientations side by side. It can conduct under 5% as well along c as it does at best, so the coefficient there is of little use."]}, "run_times": {"this_property": ["r²SCAN+SOC single point with band energies, 6 runs (18 atoms, 75 k-points): from 11 s (bands at 6 k-points) to 48 s (bands at 48 k-points) on 16 vCPUs, summing to 2.2 min.", "Gaussian-process model of a hybrid's correction to the bands, 4 runs: 1 to 2 s each on 4 vCPUs (AMD EPYC), summing to 5 s.", "HSE06+SOC single point with band energies, 6 runs (18 atoms, 16 k-points, light settings): from 51 s to 1.9 min (both of those: bands at 6 k-points) on 32 vCPUs (Intel Xeon), summing to 9.0 min.", "BoltzTraP2, band interpolation and Boltzmann transport (18 atoms, 17 bands, 116 irreducible k-points): 5 s on 4 vCPUs (AMD EPYC).", "BoltzTraP2, band interpolation and search for valleys (18 atoms, 17 bands, 116 irreducible k-points): 2 s on 4 vCPUs (AMD EPYC).", "Together these used 5.4 vCPU-hours."]}}